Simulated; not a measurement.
{"formula": "ScMnPd2", "space_group": "P4/mmm", "property": "relaxed structure and formation energy", "method": {"name": "r²SCAN", "program": "dft", "known_error": "On magnetic metals in our tests, it missed measured formation enthalpies by 0.08 eV per atom and volumes by 2% on average. Its competing phases and elements may have used any of our builds. Put on one zero, their energies agreed within 0.13 meV per atom in nine of ten, but about one magnetic run in fifty ended in another state."}, "notes": ["A learned potential took the relaxation's first steps, and DFT finished it. No distortion of lower symmetry was looked for, except any that an order of spins or orbitals brings, so the crystal may be unstable against one.", "The hull is built from a list of measured and predicted phases of these elements, in the same method. Most of those were relaxed by a learned potential and then loosely by DFT, which in a few left the potential's cell as it was.", "In our tests the cohesive energies of 22 transition metals missed by 0.4 eV per atom on average, and a compound carries its elements' errors in proportion.", "The states at the Fermi level are averaged over about 0.1 eV.", "The formation energy is relative to hcp Sc (ferromagnetic in r²SCAN, unlike the real metal; the moments lower that metal by about 40 meV per Sc atom), antiferromagnetic δ-Mn (lower in r²SCAN than its usual form) and fcc Pd (ferromagnetic in r²SCAN, unlike the real metal; the moments lower that metal by about 10 meV per Pd atom).", "Our list of phases has no other structure of this formula, so none was compared.", "r²SCAN can give a metal moments that are too large, or that the real one lacks, and can choose the wrong order."], "structure": {"cell": {"a": 4.27, "c": 3.535}, "sites": [["Sc", "1a", 0, 0, 0], ["Mn", "1c", 0.5, 0.5, 0], ["Pd", "2e", 0, 0.5, 0.5]], "relaxed_in": "r²SCAN", "before_relaxation": {"source": "a calculated one from the Alexandria database", "space_group": "P4/mmm", "cell": {"a": 4.144, "c": 3.753}, "sites": [["Sc", "1a", 0, 0, 0], ["Mn", "1c", 0.5, 0.5, 0], ["Pd", "2e", 0, 0.5, 0.5]]}}, "values": {"formation_energy_eV_per_atom": -0.712, "energy_above_hull_meV_per_atom": 14, "cohesive_energy_eV_per_atom": 4.58, "band_gap_eV": 0.0, "states_at_fermi_level_per_eV_per_atom": 0.5, "unenhanced_sommerfeld_coefficient_mJ_per_K2_per_mol_of_atoms": 1.18, "density_g_per_cm3": 8.06, "volume_Å3_per_atom": 16.11, "magnetic_order": "antiferromagnetic", "kind_of_order_is_decided_in_this_method": true, "net_moment_μB_per_formula_unit": 0.0, "dimensions_of_bonding": 3, "is_polar": false, "nearest_neighbours_Å": {"Mn–Pd": 2.77, "Sc–Pd": 2.77}, "neighbours": {"Sc": "8 Pd at 2.77 Å, 4 Mn at 3.02 Å and 2 Sc at 3.53 Å", "Mn": "8 Pd at 2.77 Å and 4 Sc at 3.02 Å [cuboctahedron]", "Pd": "4 Sc at 2.77 Å, 4 Mn at 2.77 Å and 4 Pd at 3.02 Å [cuboctahedron]"}, "shortest_distances_of_other_pairs_Å": {"Mn–Mn": 3.53}, "lowest_mixture_of_other_formulas": [{"formula": "MnPd", "space_group": "P4/mmm", "share_of_atoms": 0.5, "formation_energy_eV_per_atom": -0.544, "structure_is_from": "the Materials Project"}, {"formula": "ScPd", "space_group": "Pm-3m", "share_of_atoms": 0.5, "formation_energy_eV_per_atom": -0.908, "structure_is_from": "the Materials Project"}], "energy_above_that_mixture_meV_per_atom": 14}, "run_times": {"relaxation_and_ground_state": ["The learned potential PET-OMat, first guess at the structure, which DFT may not use (4 atoms): 11 s on 4 vCPUs (AMD EPYC).", "r²SCAN single point, 12 runs (spin-polarised): from 7 s (4 atoms, 128 k-points) to 28 s (8 atoms, 384 k-points, light settings) on 4 vCPUs (Intel Xeon), summing to 2.9 min.", "r²SCAN single point, 4 runs (spin-polarised): from 15 s (16 atoms, 200 k-points, light settings) to 27 s (16 atoms, 256 k-points, light settings) on 16 vCPUs (Intel Xeon), summing to 78 s.", "r²SCAN relaxation (4 atoms, 588 k-points, spin-polarised, 7 steps): 23 s on 4 vCPUs (Intel Xeon).", "r²SCAN relaxation, 6 runs (spin-polarised): from 8 s (8 atoms, 300 k-points, 4 steps) to 37 s (8 atoms, 1,620 k-points, 8 steps) on 16 vCPUs, summing to 1.9 min.", "r²SCAN single point with band energies (8 atoms, 1,620 k-points, bands at 165 k-points, spin-polarised): 24 s on 16 vCPUs (Intel Xeon).", "Together these used 71 vCPU-minutes."]}}